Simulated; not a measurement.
{"series": "Crystals of BiNi with 3 ligands bound by 2 O, 2 ligands bound by 2 O to 2 metal atoms", "what_changes": "the ligands, or the crystal's form", "about": "These values are gathered from the members' own records, and the series may have further members that aren't given here. A pair of members is compared in the methods that have both. The methods disagree on it if two put it in opposite orders, each by more than any stated margin, and it's otherwise too close to tell if one is within that margin. Signs are counted likewise. A percentage is null where the mean size is within the margin. Agreement between methods doesn't show that they're right.", "quantities": [{"quantity": "the static energy of sublimation, in kJ/mol", "methods_and_checks": ["Plane-wave PAW DFT in VASP 6.6.1, at 520 eV, without spin–orbit coupling. rev-vdW-DF2 relaxed the crystal, with its cell and in its starting symmetry unless a mode at Γ proved clearly unstable, and the free molecule. r²SCAN-D4, r²SCAN+rVV10 and, in all but the dearest crystals, PBE0-D4 are single points on those structures. The compound is taken to stay this crystal and to evaporate whole: melting, other crystal forms, the loss of a ligand and decomposition weren't calculated, so a value doesn't show that it can be sublimed. In a check against measurements, rev-vdW-DF2 met our marks for enthalpies and temperatures, but missed our mark for changes between like compounds. They're mostly halides, carbonyls, cyclopentadienyls and β-diketonates, with no amide or alkoxide. Some vibrations, single points and gases' shapes were redone after its first scores. On 69 measured crystals the enthalpy's mean error was 13% in rev-vdW-DF2, 13% in r²SCAN-D4, 19% in r²SCAN+rVV10 and 11% in PBE0-D4, with biases of +8%, +3%, +17% and +3%. Part of that is the measurements', as two of one compound differ by 13% on average, in the 39 that have several. In rev-vdW-DF2 the change between 92 like pairs was off by 14 kJ/mol (81% of its mean size), with the right sign in 40 of the 53 changes of 10 kJ/mol or more. On 29, the kelvins at which a measured pressure is reached were off by 8%, 12%, 8% and 12%, in that order of methods, and the pressures by a mean 1.0, 1.6, 1.0 and 1.7 powers of ten. For the 16 metal-organics, hypothetical packings included, log10 of the calculated pressure over the measured one averaged +1.2, +1.9, +0.1 and +2.4, and 9 M(acac)3's entropies of sublimation were 12 to 20% too high, which r²SCAN+rVV10's high enthalpies offset. Hypothetical packings were off by 24% in 25 enthalpies and 15% in 6 temperatures, in rev-vdW-DF2. The worst temperature, ZrBr4's, was off by -44%."], "members": [{"member": "BiNi(thd)2(hfac)3 (thd is CC(C)(C)C(=O)C=C([O-])C(C)(C)C; hfac is FC(F)(F)C(=O)C=C([O-])C(F)(F)F) in P-1, COD 4347475", "rev-vdW-DF2": 192.5, "r²SCAN-D4": 178.2, "r²SCAN+rVV10": 220.2, "PBE0-D4": 157.5}, {"member": "BiNi(thd)2(hfac)3 (thd is CC(C)(C)C(=O)C=C([O-])C(C)(C)C; hfac is FC(F)(F)C(=O)C=C([O-])C(F)(F)F) in P2_1/c, COD 4347473", "rev-vdW-DF2": 189.6, "r²SCAN-D4": 175.0, "r²SCAN+rVV10": 215.1}], "agreement": {"margin": 2.0, "all methods": {"on_each_member's_sign": {"agree": 2, "disagree": 0}, "on_each_pair's_order": {"agree": 1, "disagree": 0}}, "r²SCAN-D4 against rev-vdW-DF2": {"on_each_member's_sign": {"agree": 2, "disagree": 0}, "on_each_pair's_order": {"agree": 1, "disagree": 0}, "mean_difference": -14.5, "mean_absolute_difference_as_percent_of_the_mean_size": 7.6, "mean_absolute_difference_in_changes_between_members_as_percent_of_their_mean_size": 10.3}, "r²SCAN+rVV10 against rev-vdW-DF2": {"on_each_member's_sign": {"agree": 2, "disagree": 0}, "on_each_pair's_order": {"agree": 1, "disagree": 0}, "mean_difference": 26.6, "mean_absolute_difference_as_percent_of_the_mean_size": 13.9, "mean_absolute_difference_in_changes_between_members_as_percent_of_their_mean_size": 75.9}}}]}